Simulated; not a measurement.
{"material": "P6₃/mmc La(0001) on Pm-3m LaSn₃(111)", "family": "joints between two conductors", "design": {"substrate": "LaSn3", "film": "La", "fit": 1}, "method": "One abrupt interface between two stoichiometric slabs in vacuum, at 0 K, with the film strained to the substrate. Indices are on the axes of each space group's standard setting. Each crystal was relaxed beforehand in r²SCAN+rVV10 in VASP. The learned potential PET-MAD ranked its faces and endings, and with D3 chose the arrangement, and but for magnetic metals and some other magnets set the film's thinning and inner displacements and each slab's far face, which DFT holds as they are. r²SCAN+rVV10 in our DFT code (PAW, 480 eV, dipole correction) relaxed up to 6 Å on each side of the interface, and the same atoms of each slab alone, for up to three pairs of endings. The values are those of the pair with the highest work of separation less the cost of its two cuts, which is the potential's less what the bare slabs gain in DFT.", "check_against_measurements": {"summary": "The works were compared with published values for 30 pairs. The 6 pairs of solid elements, whose values rest on estimated surface energies, were 0.27 J/m² off (root mean square), but the 24 of a metal on a carbide, nitride or boride, mostly measured as liquid drops and then raised by 28% (the median by which the solid metals' calculated surface energies exceed their liquids' measured surface tensions), were 1.3 J/m² too high on average, and their differences hardly beat predicting none (1.15 against 1.26 J/m²). The work functions of 41 faces, nearly all of elements, were 0.31 eV off, and 0.11 eV too low on average. Works between other compounds, and the distance, are unchecked. About a fifth of the library was added after this comparison: most of its magnets, ordered alloys and semimetals, every crystal of over 24 atoms, and those with Pr, Nd or a noble gas.", "properties": {"work of separation": {"bar": "missed, with an error in a change of 1.18 J/m², against a bar of 0.45 and 1.44 for predicting no change", "least_change_taken_as_resolved": "1.45 J/m²"}, "contact potential": {"bar": "missed, with an error in a change of 0.41 eV, against a bar of 0.30 and 0.82 for predicting no change", "least_change_taken_as_resolved": "0.45 eV"}}}, "warnings": ["Nothing tests how far the two crystals would react in time, or whether this interface could be grown. Other faces, endings or oxygen contents can give very different values."], "caution": "Some of these results are doubtful; see the notes after them.", "substrate": {"formula": "LaSn3", "space_group": "Pm-3m", "lattice_lengths_A": [4.781, 4.781, 4.781], "face": "(111)", "cells_in_the_ending": 1, "outer_planes_before_relaxing": "LaSn₃, LaSn₃ at 2.8 Å", "on_the_relaxed_bare_face": "each element's outermost atom lies at a depth of 0.0 Å for Sn and 0.2 Å for La", "bare_work_function_eV": 3.72}, "film": {"formula": "La", "space_group": "P6_3/mmc", "lattice_lengths_A": [3.75, 3.75, 11.956], "face": "(0001)", "cells_in_the_ending": 1, "outer_planes_before_relaxing": "La, La at 3.0 Å", "note": "The lattice lengths are the unstrained crystal's, and the bare levels the strained film's.", "bare_work_function_eV": 3.36}, "fit": "13 cells of La(0001) on 4 of LaSn₃(111), with [52-70] along [10-1], in 158.4 Å² and 132 atoms; the film is strained by +0.0% and +0.0% in the plane and +0.2% along its normal", "values": {"work_of_separation_J_per_m2": 1.77, "shortest_distance_across_A": 3.18, "contact_potential_eV": -0.36}, "standard_errors": {}, "definitions": {"work_of_separation_J_per_m2": "The energy to part the interface into two relaxed slabs, with the film still strained.", "shortest_distance_across_A": "The shortest distance between an atom of the substrate and one of the film.", "contact_potential_eV": "The film's work function less the substrate's, on the bare faces that join."}, "search": ["the learned potential PET-MAD, with D3's dispersion, relaxed 32 placings, and has a work of separation of 1.87 J/m² for this one", "LaSn₃ ends, before relaxing and in one cell of its face, in LaSn₃, LaSn₃ at 2.8 Å", "La ends, before relaxing and in one cell of its face, in La, La at 3.0 Å"], "other_endings": [], "bonding": "shortest distance across 3.18 Å (La–Sn, the film's atom first); contacts within 1.17 times their covalent radii and 0.7 Å of both atoms' shortest: La–Sn 18.9 per nm² at 3.18–3.61 Å, La–La 4.4 per nm² at 3.70–3.87 Å", "structure": {"cell_A": [[13.523, 0.0, 0.0], [-6.762, 11.711, 0.0], [0.0, 0.0, 35.84]], "symbols": "La Sn Sn Sn La Sn Sn Sn La Sn Sn Sn La Sn Sn Sn La Sn Sn Sn La Sn Sn Sn La Sn Sn Sn La Sn Sn Sn La Sn Sn Sn La Sn Sn Sn La Sn Sn Sn La Sn Sn Sn La Sn Sn Sn La Sn Sn Sn La Sn Sn Sn La Sn Sn Sn La Sn Sn Sn La Sn Sn Sn La Sn Sn Sn La Sn Sn Sn La La La La La La La La La La La La La La La La La La La La La La La La La La La La La La La La La La La La La La La La La La La La La La La La La La La La", "substrate_atoms": 80, "positions_from_the_learned_potential_A": [[-0.0, 3.91, 6.85], [4.91, 1.07, 6.67], [3.38, 3.72, 6.67], [1.84, 1.07, 6.66], [6.75, 11.71, 9.48], [1.75, 2.89, 9.4], [3.38, 0.09, 9.39], [11.76, 2.89, 9.39], [3.38, 1.95, 12.15], [-1.69, 4.88, 12.15], [0.0, 1.95, 12.15], [1.69, 4.88, 12.15], [0.0, 3.9, 15.03], [5.08, 1.0, 14.84], [3.39, 3.9, 14.81], [1.73, 1.04, 14.81], [0.05, 0.01, 17.36], [1.65, 3.07, 17.97], [3.39, 0.35, 17.47], [-1.52, 2.92, 18.01], [-3.38, 9.76, 6.85], [1.53, 6.93, 6.67], [-0.0, 9.57, 6.67], [-1.54, 6.92, 6.66], [10.13, 5.86, 9.48], [-1.63, 8.75, 9.4], [-0.01, 5.94, 9.39], [8.38, 8.75, 9.39], [0.0, 7.81, 12.15], [-5.07, 10.74, 12.15], [-3.38, 7.81, 12.15], [-1.69, 10.74, 12.15], [-3.44, 9.79, 14.92], [1.61, 6.82, 14.82], [-0.04, 9.77, 14.83], [-1.68, 6.84, 14.81], [10.13, 5.83, 17.37], [-1.68, 8.74, 17.44], [-0.09, 5.73, 18.0], [8.26, 8.7, 17.8], [6.76, 3.91, 6.85], [11.67, 1.07, 6.67], [10.14, 3.72, 6.67], [8.6, 1.07, 6.66], [-0.01, 11.71, 9.48], [8.51, 2.89, 9.4], [10.14, 0.09, 9.39], [5.0, 2.89, 9.39], [10.14, 1.95, 12.15], [5.07, 4.88, 12.15], [6.76, 1.95, 12.15], [8.45, 4.88, 12.15], [6.82, 3.93, 14.92], [11.82, 0.97, 14.82], [10.19, 3.85, 14.82], [8.48, 0.95, 14.83], [6.78, 0.0, 17.45], [8.81, 2.73, 17.48], [10.21, 0.02, 17.46], [5.01, 2.94, 17.44], [3.38, 9.76, 6.85], [8.29, 6.93, 6.67], [6.76, 9.57, 6.67], [5.22, 6.92, 6.66], [3.37, 5.86, 9.48], [5.13, 8.75, 9.4], [6.76, 5.94, 9.39], [1.62, 8.75, 9.39], [6.76, 7.81, 12.15], [1.69, 10.74, 12.15], [3.38, 7.81, 12.15], [5.07, 10.74, 12.15], [3.37, 9.69, 14.92], [8.45, 6.85, 14.82], [6.74, 9.74, 14.81], [5.1, 6.82, 14.81], [3.36, 5.89, 17.37], [5.23, 8.67, 17.78], [6.78, 6.02, 17.76], [1.36, 8.59, 17.47], [11.95, 2.37, 29.18], [-2.09, 4.47, 26.41], [9.75, 3.18, 23.09], [-2.02, 4.79, 20.81], [8.31, 1.47, 29.18], [7.79, 3.57, 26.41], [6.22, 2.14, 23.38], [7.03, 3.66, 19.97], [4.15, 10.48, 29.18], [10.39, 0.87, 26.41], [2.17, 11.07, 23.39], [10.1, 1.46, 20.29], [4.67, 0.57, 29.18], [4.15, 2.67, 26.41], [2.48, 1.04, 23.08], [3.83, 2.11, 20.28], [0.51, 9.58, 29.18], [-0.01, 11.68, 26.41], [-1.61, 10.17, 23.39], [0.01, 11.7, 21.21], [3.11, 6.87, 29.18], [2.59, 8.98, 26.41], [1.21, 7.5, 23.08], [3.06, 9.62, 19.98], [-5.73, 11.38, 29.18], [0.51, 1.77, 26.41], [12.12, 0.32, 23.42], [0.27, 1.8, 20.82], [-3.13, 8.68, 29.18], [-3.65, 10.78, 26.41], [-5.37, 9.47, 23.36], [-3.34, 10.09, 19.99], [-0.53, 5.97, 29.18], [-1.05, 8.07, 26.41], [-2.47, 6.92, 23.37], [-0.39, 8.1, 20.28], [2.07, 3.27, 29.18], [1.55, 5.37, 26.41], [-0.02, 3.94, 23.68], [1.75, 5.21, 20.81], [6.75, 7.78, 29.18], [6.23, 9.88, 26.41], [4.66, 8.15, 23.29], [6.47, 10.0, 20.68], [9.35, 5.07, 29.18], [8.83, 7.17, 26.41], [7.52, 5.66, 23.35], [8.55, 6.99, 20.71], [5.71, 4.17, 29.18], [5.19, 6.27, 26.41], [3.78, 4.51, 23.35], [5.13, 6.61, 20.69]], "relaxed_positions_A": [[-0.0, 3.91, 6.85], [4.91, 1.07, 6.67], [3.38, 3.72, 6.67], [1.84, 1.07, 6.66], [6.75, 11.71, 9.48], [1.75, 2.89, 9.4], [3.38, 0.09, 9.39], [11.76, 2.89, 9.39], [3.38, 1.95, 12.15], [-1.69, 4.88, 12.15], [0.0, 1.95, 12.15], [1.69, 4.88, 12.15], [-0.02, 3.91, 15.02], [5.07, 1.01, 14.89], [3.37, 3.88, 14.88], [1.72, 1.04, 14.87], [0.03, 0.01, 17.45], [1.64, 3.08, 18.02], [3.38, 0.42, 17.56], [-1.54, 2.91, 18.04], [-3.38, 9.76, 6.85], [1.53, 6.93, 6.67], [-0.0, 9.57, 6.67], [-1.54, 6.92, 6.66], [10.13, 5.86, 9.48], [-1.63, 8.75, 9.4], [-0.01, 5.94, 9.39], [8.38, 8.75, 9.39], [0.0, 7.81, 12.15], [-5.07, 10.74, 12.15], [-3.38, 7.81, 12.15], [-1.69, 10.74, 12.15], [-3.44, 9.79, 14.94], [1.61, 6.84, 14.88], [-0.04, 9.75, 14.89], [-1.68, 6.86, 14.89], [10.12, 5.84, 17.45], [-1.68, 8.72, 17.55], [-0.1, 5.75, 18.03], [8.25, 8.72, 17.84], [6.76, 3.91, 6.85], [11.67, 1.07, 6.67], [10.14, 3.72, 6.67], [8.6, 1.07, 6.66], [-0.01, 11.71, 9.48], [8.51, 2.89, 9.4], [10.14, 0.09, 9.39], [5.0, 2.89, 9.39], [10.14, 1.95, 12.15], [5.07, 4.88, 12.15], [6.76, 1.95, 12.15], [8.45, 4.88, 12.15], [6.8, 3.94, 14.94], [11.8, 0.98, 14.88], [10.16, 3.85, 14.89], [8.49, 0.98, 14.9], [6.76, 0.01, 17.51], [8.83, 2.74, 17.58], [10.19, 0.04, 17.56], [4.99, 2.96, 17.55], [3.38, 9.76, 6.85], [8.29, 6.93, 6.67], [6.76, 9.57, 6.67], [5.22, 6.92, 6.66], [3.37, 5.86, 9.48], [5.13, 8.75, 9.4], [6.76, 5.94, 9.39], [1.62, 8.75, 9.39], [6.76, 7.81, 12.15], [1.69, 10.74, 12.15], [3.38, 7.81, 12.15], [5.07, 10.74, 12.15], [3.37, 9.71, 14.94], [8.46, 6.84, 14.86], [6.74, 9.78, 14.86], [5.06, 6.81, 14.86], [3.35, 5.9, 17.45], [5.23, 8.67, 17.84], [6.77, 6.05, 17.83], [1.33, 8.59, 17.56], [11.95, 2.4, 29.3], [-2.09, 4.5, 26.53], [9.79, 3.15, 23.33], [-2.0, 4.79, 20.84], [8.31, 1.5, 29.3], [7.8, 3.6, 26.53], [6.21, 2.18, 23.54], [7.04, 3.68, 20.07], [4.15, 10.5, 29.3], [10.4, 0.89, 26.53], [2.16, 11.07, 23.55], [10.08, 1.46, 20.41], [4.67, 0.59, 29.3], [4.15, 2.7, 26.53], [2.48, 1.08, 23.34], [3.84, 2.12, 20.4], [0.51, 9.6, 29.3], [-0.01, 11.7, 26.53], [-1.63, 10.16, 23.54], [0.0, 11.71, 21.21], [3.11, 6.9, 29.3], [2.59, 9.0, 26.53], [1.16, 7.5, 23.33], [3.04, 9.6, 20.08], [-5.73, 11.41, 29.3], [0.51, 1.79, 26.53], [12.21, 0.28, 23.54], [0.25, 1.82, 20.86], [-3.13, 8.7, 29.3], [-3.65, 10.8, 26.53], [-5.3, 9.43, 23.53], [-3.35, 10.11, 20.09], [-0.53, 6.0, 29.3], [-1.05, 8.1, 26.53], [-2.53, 6.87, 23.53], [-0.4, 8.13, 20.4], [2.07, 3.3, 29.3], [1.55, 5.4, 26.53], [-0.02, 3.94, 23.74], [1.73, 5.2, 20.83], [6.75, 7.8, 29.3], [6.23, 9.9, 26.53], [4.64, 8.26, 23.48], [6.49, 9.94, 20.74], [9.35, 5.1, 29.3], [8.84, 7.2, 26.53], [7.42, 5.65, 23.5], [8.56, 7.02, 20.76], [5.71, 4.2, 29.3], [5.19, 6.3, 26.53], [3.76, 4.6, 23.5], [5.13, 6.62, 20.76]], "largest_force_eV_per_A": 0.401}, "notes_on_the_results": {"warnings": ["Relaxation hadn't settled in the joined cell (0.40 eV/Å)."]}, "run_times": ["structure search with the learned potential PET-MAD and D3 (132 atoms): 186 s on 16 vCPUs (AMD EPYC).", "r²SCAN+rVV10 relaxation of a slab in our DFT code, 4 runs (52 to 132 atoms): 482 to 5,424 s each on 16 vCPUs (AMD EPYC, Intel Xeon).", "r²SCAN+rVV10 single point of a slab in our DFT code (132 atoms): 1,745 s on 60 vCPUs (Intel Xeon).", "r²SCAN+rVV10 relaxation of a slab in our DFT code (80 atoms): 84 s on 16 vCPUs (AMD EPYC).", "r²SCAN+rVV10 single point of a slab in our DFT code (80 atoms): 183 s on 16 vCPUs (AMD EPYC).", "r²SCAN+rVV10 single point of a slab in our DFT code (52 atoms): 551 s on 16 vCPUs (Intel Xeon)."]}